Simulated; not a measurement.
{"material": "amorphous SiO₂/largely crystalline HfO₂ with an oxide layer of 75% Dy and 25% Nb", "family": "dipole layers between amorphous silica and largely crystalline hafnia", "design": {"dopant": "Dy", "codopant": "Nb", "share": 25}, "added_cations_1e14_per_cm2": {"Dy": 5.44, "Nb": 1.81}, "method": "Learned potentials made this structure. NEP89 quenched the two films, and PET-MAD relaxed them, and then, with every mass set to 25 u, melted the middle of the stack at 5000 K, held it at 3200 K for 4.5 ps, cooled it to 1400 K in 9 ps and then to 100 K, and relaxed it. r²SCAN in our DFT code at 500 eV (PAW, Γ point, dipole correction) then relaxed it for up to 12 steps, towards 0.12 eV/Å. Atoms tagged 0 stayed where the potentials put them, and those tagged 2 moved as one body. The undoped stacks' and crystalline oxides' values were calculated beforehand in our DFT code, with the same PAW files. A threshold shift is the vacuum step of a blank, which is the same stack with a layer of HfO₂, less this stack's. The learned potential is poor for open 4f shells, so it melted Y in place of Dy, and only the DFT relaxation tells the two apart. There Dy is trivalent, with its 4f electrons held in the core, so their levels are left out of the gap.", "check_against_measurements": "This method missed its check: for six elements, differences between mean shifts were 0.32 V off, where 0.25 was allowed and predicting no change gives 0.44. That supports a large change's direction, and not its size. The other quantities are unchecked. Measured with Dy alone, in other stacks: about −0.25 V from a 1 nm cap, of which an unknown share reached the interface (Van Elshocht et al., Journal of Vacuum Science and Technology B 27, 209, 2009). No measured shift was compared for Nb.", "limits": "There is no silicon channel, gate metal or fixed charge, and the layer was put at the interface by hand. The potentials have no explicit long-range electrostatics. PET-MAD's energies favour large dipoles more than r²SCAN's do, so it probably exaggerates differences between layers. The slab's free faces can set its gap. The melt's height is fixed by an assumed volume for each oxide, which the added thickness mostly repeats.", "note": "This is one small glass. Its step scatters from glass to glass by 0.6 to 1.2 V, depending on the layer, so only the mean of many is a prediction. A state's shares are as our DFT code divides it among the atoms, and another division would give other shares.", "caution": "Some of these results are doubtful; see the notes after them.", "zero_of_the_shifts": "The blank only adds HfO₂ to HfO₂, which should shift nothing, yet its vacuum step lies 0.26 ± 0.05 V from that of the stack with no layer, for an unknown cause. So the zero of these shifts is unsure by about that much, and those from the blank were mostly more negative than the measured ones.", "threshold_shift_of_all_cells_V": {"mean": -0.32, "standard_error": 0.066, "cells": 128, "mean_from_the_stack_with_no_layer": -0.056}, "r2SCAN": {"vacuum_step_hafnia_less_silica_eV": -1.979, "slab_gap_eV": 3.807, "highest_filled_state_shares": {"O": 0.94, "Si": 0.03, "Hf": 0.0, "Dy": 0.02, "Nb": 0.0}, "lowest_empty_state_shares": {"O": 0.4, "Si": 0.0, "Hf": 0.59, "Dy": 0.0, "Nb": 0.0}, "threshold_shift_V": 0.953, "largest_force_left_eV_per_angstrom": 0.062, "dopants": {"Dy": {"effective_coordination_number": 5.38, "oxygen_bond_angstrom": 2.247, "share_of_its_oxygens_on_Si": 0.4, "share_of_its_oxygens_on_Hf": 0.5}, "Nb": {"effective_coordination_number": 4.18, "oxygen_bond_angstrom": 1.889, "share_of_its_oxygens_on_Si": 0.5, "share_of_its_oxygens_on_Hf": 0.1}}, "Si_O_Si_bridges": 41, "oxygens_on_one_Si": 14, "O_O_bonds": 0}, "structure_from_the_learned_potentials": {"cell_angstrom": [10.5, 10.5, 29.0], "elements": "O Si O Si O O O O O O Si O Si O O O O Si O Si O O O Si O O Si O O O O Si Si Si O O Si O Si O O O O O O O Si Si Si O Si O Si Si O Si O O O O Si O Si Si O O O O O O Si O O Hf O O O O O O O Hf O O Hf O O Hf Hf Hf Hf O O O O O Hf O O O O O Hf O Hf Hf Hf O Hf O Hf Hf O O O Hf O Hf Hf O O O O Hf O O O O O O Hf O O Hf O O Hf O O Hf Hf O O O O O Dy O O Nb Dy Dy Dy O Dy O Nb O O O O O O O Dy O", "tags": "1000110001011011010110111001100111110001110011100010011110000100000001001121121222111222111222112121122121211221121121122122122221122211211222111111111111111111111111", "positions_angstrom": [[1.053, 3.729, 9.795], [8.499, 0.38, 6.327], [6.005, 5.307, 7.919], [9.253, 5.872, 6.862], [6.743, 3.538, 12.005], [7.151, 3.35, 9.473], [2.183, 1.842, 8.108], [8.112, 10.235, 7.77], [0.698, 2.908, 6.187], [5.983, 0.474, 9.833], [9.8, 2.844, 7.034], [8.538, 6.23, 13.086], [1.01, 2.162, 9.224], [5.594, 0.103, 7.3], [4.419, 4.04, 12.849], [9.611, 9.054, 9.61], [1.512, 9.627, 7.776], [5.552, 10.236, 11.253], [10.091, 1.973, 8.371], [8.456, 7.995, 9.273], [4.943, 4.4, 10.17], [7.318, 10.379, 5.315], [8.152, 1.474, 11.268], [5.456, 4.571, 11.733], [9.341, 0.015, 13.125], [7.854, 5.862, 6.03], [1.434, 7.113, 6.013], [10.264, 8.096, 12.472], [2.62, 8.328, 9.757], [1.994, 0.681, 5.747], [9.397, 4.352, 7.4], [0.91, 2.921, 13.771], [9.42, 6.874, 11.848], [0.258, 4.309, 11.082], [9.882, 2.555, 13.97], [4.66, 8.91, 11.168], [5.011, 2.874, 6.112], [5.503, 6.865, 5.812], [4.252, 7.87, 5.82], [6.965, 8.724, 9.034], [0.09, 5.898, 11.22], [1.071, 1.206, 10.46], [9.069, 6.907, 8.125], [4.816, 9.271, 5.104], [8.327, 7.119, 10.669], [3.058, 6.954, 12.066], [7.85, 3.02, 10.89], [2.5, 8.381, 8.168], [2.096, 2.129, 6.503], [8.59, 2.023, 6.304], [3.125, 8.363, 11.317], [5.71, 4.23, 5.531], [5.738, 3.947, 8.795], [7.004, 6.259, 13.603], [6.57, 7.552, 14.515], [7.91, 0.584, 12.63], [9.251, 3.75, 11.074], [1.685, 7.072, 7.632], [0.053, 6.23, 5.894], [9.991, 10.393, 6.021], [1.025, 9.971, 6.246], [6.028, 5.996, 12.291], [6.66, 10.376, 8.482], [6.28, 5.552, 6.318], [3.852, 8.416, 7.286], [5.303, 1.534, 5.23], [3.381, 3.003, 6.078], [5.571, 2.79, 7.656], [1.128, 8.597, 5.418], [1.101, 3.962, 12.477], [5.718, 0.02, 5.677], [2.946, 6.941, 5.327], [4.844, 7.605, 19.825], [6.304, 6.187, 19.631], [6.427, 9.142, 22.076], [6.197, 10.112, 18.306], [1.257, 5.345, 20.263], [6.424, 3.895, 22.078], [6.735, 5.124, 14.804], [8.177, 3.569, 23.889], [8.177, 8.821, 23.89], [4.674, 5.01, 22.371], [9.455, 2.402, 16.561], [9.618, 4.697, 18.086], [2.64, 6.956, 16.493], [9.925, 9.144, 22.073], [1.183, 1.127, 23.836], [8.175, 10.258, 22.363], [9.919, 1.157, 19.775], [2.839, 1.503, 19.582], [4.888, 3.698, 17.999], [9.928, 1.169, 21.882], [4.677, 1.127, 23.836], [2.923, 3.896, 22.078], [9.986, 10.499, 18.173], [1.834, 5.649, 17.786], [4.677, 10.257, 22.364], [2.553, 7.958, 18.927], [1.174, 3.567, 23.896], [1.151, 10.472, 20.228], [1.392, 8.577, 16.564], [6.426, 6.42, 21.887], [2.925, 7.673, 23.468], [8.193, 5.679, 20.28], [2.925, 2.42, 23.463], [1.075, 9.272, 18.359], [9.926, 2.423, 23.464], [8.253, 10.226, 16.061], [4.403, 9.124, 18.619], [1.171, 8.82, 23.89], [1.176, 5.008, 22.371], [9.999, 6.054, 19.57], [6.256, 3.038, 16.638], [2.928, 1.173, 21.876], [8.171, 10.352, 20.225], [3.064, 6.14, 19.61], [4.671, 3.567, 23.892], [8.092, 3.418, 17.647], [5.726, 6.753, 16.124], [9.929, 3.892, 22.077], [8.169, 1.13, 23.834], [0.921, 2.384, 19.284], [1.182, 6.38, 23.84], [1.174, 10.26, 22.363], [4.058, 5.959, 15.311], [2.93, 6.423, 21.884], [2.924, 9.148, 22.081], [9.925, 6.419, 21.886], [8.178, 6.379, 23.842], [3.014, 2.927, 17.995], [6.408, 0.948, 19.801], [6.424, 1.17, 21.878], [4.677, 8.817, 23.89], [6.427, 7.671, 23.468], [2.856, 0.017, 18.261], [8.103, 2.16, 19.164], [9.926, 7.675, 23.466], [4.644, 5.007, 20.266], [4.406, 8.167, 16.798], [6.424, 2.422, 23.461], [8.178, 5.009, 22.369], [4.676, 6.377, 23.846], [10.033, 7.872, 18.811], [4.932, 2.315, 19.476], [1.797, 1.612, 13.348], [1.581, 3.724, 15.02], [2.756, 5.432, 13.505], [4.589, 10.455, 20.267], [7.419, 1.428, 13.932], [3.427, 0.691, 13.588], [1.044, 3.623, 17.227], [1.099, 8.799, 14.19], [8.17, 9.173, 17.925], [4.683, 0.825, 12.111], [0.113, 9.977, 11.163], [4.277, 1.769, 14.776], [9.313, 0.962, 15.136], [2.16, 9.454, 12.097], [3.153, 9.668, 14.506], [1.616, 6.77, 14.796], [4.458, 5.7, 17.89], [0.398, 0.177, 15.272], [6.889, 9.932, 12.132], [6.932, 7.2, 17.858], [5.976, 3.024, 14.334], [6.68, 4.474, 18.648]]}, "structure_after_r2SCAN": {"cell_angstrom": [10.5, 10.5, 29.0], "elements": "O Si O Si O O O O O O Si O Si O O O O Si O Si O O O Si O O Si O O O O Si Si Si O O Si O Si O O O O O O O Si Si Si O Si O Si Si O Si O O O O Si O Si Si O O O O O O Si O O Hf O O O O O O O Hf O O Hf O O Hf Hf Hf Hf O O O O O Hf O O O O O Hf O Hf Hf Hf O Hf O Hf Hf O O O Hf O Hf Hf O O O O Hf O O O O O O Hf O O Hf O O Hf O O Hf Hf O O O O O Dy O O Nb Dy Dy Dy O Dy O Nb O O O O O O O Dy O", "tags": "1000110001011011010110111001100111110001110011100010011110000100000001001121121222111222111222112121122121211221121121122122122221122211211222111111111111111111111111", "positions_angstrom": [[1.066, 3.74, 9.691], [8.499, 0.38, 6.327], [6.005, 5.307, 7.919], [9.253, 5.872, 6.862], [6.744, 3.402, 11.92], [7.172, 3.372, 9.417], [2.183, 1.842, 8.108], [8.112, 10.235, 7.77], [0.698, 2.908, 6.187], [5.951, 0.487, 9.809], [9.8, 2.844, 7.034], [8.606, 6.079, 12.983], [1.013, 2.156, 9.198], [5.594, 0.103, 7.3], [4.429, 3.894, 12.743], [9.602, 9.047, 9.573], [1.512, 9.627, 7.776], [5.586, 10.175, 11.2], [10.091, 1.973, 8.371], [8.444, 7.992, 9.249], [4.897, 4.329, 10.133], [7.318, 10.379, 5.315], [8.177, 1.4, 11.107], [5.471, 4.45, 11.663], [9.403, -0.085, 12.907], [7.854, 5.862, 6.03], [1.434, 7.113, 6.013], [10.298, 8.018, 12.375], [2.575, 8.32, 9.753], [1.994, 0.681, 5.747], [9.397, 4.352, 7.4], [0.902, 2.758, 13.613], [9.446, 6.805, 11.761], [0.251, 4.26, 10.979], [9.881, 2.392, 13.842], [4.69, 8.86, 11.08], [5.011, 2.874, 6.112], [5.503, 6.865, 5.812], [4.252, 7.87, 5.82], [6.953, 8.73, 9.037], [0.126, 5.847, 11.131], [1.062, 1.235, 10.459], [9.069, 6.907, 8.125], [4.816, 9.271, 5.104], [8.328, 7.084, 10.625], [3.084, 6.897, 11.992], [7.871, 2.954, 10.799], [2.5, 8.381, 8.168], [2.096, 2.129, 6.503], [8.59, 2.023, 6.304], [3.174, 8.31, 11.27], [5.71, 4.23, 5.531], [5.738, 3.947, 8.795], [7.063, 6.083, 13.466], [6.617, 7.363, 14.376], [7.968, 0.468, 12.438], [9.25, 3.708, 11.007], [1.685, 7.072, 7.632], [0.053, 6.23, 5.894], [9.991, 10.393, 6.021], [1.025, 9.971, 6.246], [6.077, 5.869, 12.159], [6.66, 10.376, 8.482], [6.28, 5.552, 6.318], [3.852, 8.416, 7.286], [5.303, 1.534, 5.23], [3.381, 3.003, 6.078], [5.571, 2.79, 7.656], [1.128, 8.597, 5.418], [1.084, 3.83, 12.345], [5.718, 0.02, 5.677], [2.946, 6.941, 5.327], [4.793, 7.277, 19.538], [6.265, 5.872, 19.337], [6.389, 8.793, 21.749], [6.169, 9.791, 17.996], [1.206, 5.01, 19.957], [6.387, 3.546, 21.75], [6.752, 4.908, 14.611], [8.14, 3.22, 23.561], [8.139, 8.472, 23.562], [4.637, 4.661, 22.044], [9.464, 2.107, 16.399], [9.58, 4.432, 17.796], [2.622, 6.667, 16.257], [9.888, 8.794, 21.745], [1.146, 0.778, 23.508], [8.138, 9.909, 22.035], [9.874, 0.845, 19.449], [2.812, 1.192, 19.282], [4.844, 3.389, 17.71], [9.891, 0.82, 21.554], [4.64, 0.778, 23.508], [2.886, 3.547, 21.751], [9.956, 10.185, 17.869], [1.797, 5.357, 17.524], [4.64, 9.908, 22.036], [2.526, 7.641, 18.622], [1.136, 3.218, 23.568], [1.11, 10.143, 19.925], [1.385, 8.307, 16.312], [6.388, 6.07, 21.559], [2.888, 7.324, 23.14], [8.16, 5.343, 19.972], [2.888, 2.071, 23.136], [1.038, 8.964, 18.097], [9.889, 2.074, 23.136], [8.256, 9.95, 15.783], [4.37, 8.817, 18.34], [1.134, 8.471, 23.562], [1.138, 4.659, 22.043], [9.962, 5.76, 19.279], [6.263, 2.759, 16.375], [2.891, 0.824, 21.548], [8.136, 10.009, 19.894], [3.02, 5.822, 19.314], [4.634, 3.218, 23.564], [8.059, 3.152, 17.382], [5.7, 6.479, 15.891], [9.892, 3.543, 21.749], [8.131, 0.781, 23.506], [0.882, 2.062, 19.012], [1.144, 6.031, 23.512], [1.137, 9.91, 22.035], [4.033, 5.715, 15.047], [2.893, 6.074, 21.556], [2.887, 8.799, 21.754], [9.888, 6.07, 21.558], [8.14, 6.03, 23.514], [2.965, 2.663, 17.773], [6.386, 0.628, 19.472], [6.387, 0.821, 21.55], [4.64, 8.468, 23.562], [6.389, 7.322, 23.14], [2.83, -0.284, 17.969], [8.062, 1.858, 18.886], [9.889, 7.326, 23.138], [4.592, 4.664, 19.941], [4.376, 7.881, 16.536], [6.386, 2.073, 23.134], [8.14, 4.66, 22.041], [4.639, 6.028, 23.518], [9.995, 7.572, 18.527], [4.907, 1.976, 19.152], [1.793, 1.458, 13.193], [1.59, 3.548, 14.853], [2.723, 5.254, 13.283], [4.566, 10.133, 19.963], [7.458, 1.249, 13.767], [3.419, 0.557, 13.542], [1.0, 3.354, 16.996], [1.184, 8.6, 14.04], [8.142, 8.858, 17.617], [4.793, 0.734, 12.167], [0.224, 9.906, 11.072], [4.189, 1.686, 14.742], [9.332, 0.726, 14.942], [2.248, 9.417, 12.059], [3.204, 9.526, 14.445], [1.577, 6.53, 14.581], [4.432, 5.4, 17.591], [0.425, -0.045, 15.069], [6.965, 9.798, 11.966], [6.91, 6.888, 17.606], [5.953, 2.783, 14.13], [6.624, 4.143, 18.4]]}, "notes_on_the_results": {"known_limit": "Where our DFT code holds a lanthanide's 4f shell in the core, it uses pslibrary's PAW files with an added f projector. That projector was set by agreement with VASP, so a repeat in VASP isn't wholly independent. "}, "run_times": ["melt and quench of 2 cells with the learned potential PET-MAD, 64 runs (166 atoms): 2,020 to 5,031 s each on 4 vCPUs (AMD EPYC, Intel Xeon).", "r²SCAN relaxation in our DFT code, 128 runs (166 atoms): 117 to 952 s each on 16 vCPUs (AMD EPYC, Intel Xeon).", "HSE06 single point in our DFT code, 4 runs (166 atoms): 514 to 1,185 s each on 16 vCPUs (AMD EPYC, Intel Xeon)."]}